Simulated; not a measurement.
{"formula": "HfTi2C", "space_group": "Cmmm", "property": "electric field gradients and quadrupole couplings", "method": {"name": "r²SCAN", "program": "dft", "known_error": "In our tests on 74 crystals, 83 quadrupole couplings of various elements lay typically 10% from the measured ones, and within 25% four times in five, though small ones can be far off."}, "notes": ["The gradients are for atoms at rest. Vzz is the tensor's principal value of largest size. A coupling is the size of eQVzz/h, for the isotope's tabulated quadrupole moment Q (Stone, IAEA, INDC(NDS)-0833, 2021).", "Spin–orbit coupling is left out, which can move the gradients at and beside Hf. In our tests it moved some heavy elements' by next to nothing, and Bi's in Bi₂Se₃ by over half."], "caution": "Some of these results are doubtful; see the notes after them.", "values": {"sites": {"Hf": {"Vzz_1e21_V_per_m2": -26.0, "asymmetry": 0.27, "isotope": "177Hf", "quadrupole_coupling_size_MHz": 2117, "highest_NQR_line_MHz": 450}, "Ti": {"Vzz_1e21_V_per_m2": 6.93, "asymmetry": 0.29, "Vzz_axis": "along a", "isotope": "49Ti", "quadrupole_coupling_size_MHz": 41.4, "highest_NQR_line_MHz": 8.79}, "C": {"Vzz_1e21_V_per_m2": 0.79, "asymmetry": 0.12}}}, "structure": {"cell": {"a": 4.618, "b": 8.758, "c": 3.089}, "sites": [["Hf", "2a", 0, 0, 0], ["Ti", "4j", 0, 0.3387, 0.5], ["C", "2b", 0.5, 0, 0]], "relaxed_in": "r²SCAN", "starting_structure": "a calculated one from the Alexandria database"}, "ground_state": {"method": "r²SCAN", "program": "dft", "energy_above_hull_meV_per_atom": 77, "magnetic_order": "none"}, "notes_on_the_results": {"notes": ["At Hf and C, a coarser mesh of k-points may change the gradient by up to a quarter, or by 0.04 × 10²¹ V/m² where it is small."]}, "run_times": {"this_property": ["r²SCAN single point with electric field gradients, 2 runs (4 atoms): 13 s (6,240 k-points) and 32 s (16,200 k-points) on 16 vCPUs (AMD EPYC)."]}}